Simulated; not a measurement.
{"formula": "Ni3Fe4(PO4)6", "space_group": "P-1", "property": "Bader charges", "method": {"name": "r²SCAN+U (U = 2.4 eV on Ni and 2.5 eV on Fe), with Bader's analysis of the density", "program": "our DFT code", "known_error": "In our tests on over 100 crystals, our DFT code's and VASP's mean charges of an element differed by 0.01 e in the median, and by about 0.3 e at most, in perchlorates, where our DFT code's match a calculation with all the electrons."}, "notes": ["Sites are numbered by element in the order of the structure's list, and are given only where an element's atoms differ by 0.05 e or more.", "A Bader charge is not an oxidation state: in a salt it's usually smaller, and in an alloy it also counts how the atoms share the space.", "Our own script averages the atoms' charges, and gives any maximum of the density on a bond between two like atoms of a non-metal or metalloid to those atoms.", "The remaining notes are on the crystal's structure and ground state.", "In our tests on oxides, the gap in r²SCAN with a U missed measured ones by 0.5 eV on average, and was about as often too wide as too narrow.", "r²SCAN+U can choose the wrong magnetic order, or give one to a crystal that really has none."], "structure": {"cell": {"a": 6.327, "b": 7.929, "c": 9.201, "alpha": 104.43, "beta": 108.68, "gamma": 101.24}, "sites": [["Ni", "1a", 0, 0, 0], ["Ni", "2i", 0.2663, 0.8023, 0.2738], ["Fe", "2i", 0.0489, 0.7252, 0.5256], ["Fe", "2i", 0.3902, 0.4521, 0.1202], ["P", "2i", 0.0909, 0.5951, 0.8342], ["P", "2i", 0.2355, 0.1458, 0.7758], ["P", "2i", 0.3974, 0.2254, 0.375], ["O", "2i", 0.022, 0.1907, 0.6692], ["O", "2i", 0.0614, 0.552, 0.6534], ["O", "2i", 0.1177, 0.7876, 0.9246], ["O", "2i", 0.1269, 0.5331, 0.1624], ["O", "2i", 0.2138, 0.9467, 0.7096], ["O", "2i", 0.2347, 0.1939, 0.9508], ["O", "2i", 0.2468, 0.2697, 0.4695], ["O", "2i", 0.2733, 0.0395, 0.2367], ["O", "2i", 0.3066, 0.5338, 0.914], ["O", "2i", 0.3684, 0.7736, 0.5002], ["O", "2i", 0.4541, 0.3695, 0.2982], ["O", "2i", 0.4631, 0.2628, 0.778]], "relaxed_in": "r²SCAN+U (U = 2.4 eV on Ni and 2.5 eV on Fe)", "starting_structure": "a measured one from the Crystallography Open Database"}, "values": {"mean_charges_e": {"Ni": 1.44, "Fe": 2.03, "P": 3.89, "O": -1.49}, "charges_of_unlike_sites_e": {"O1": -1.49, "O2": -1.5, "O3": -1.53, "O4": -1.48, "O5": -1.49, "O6": -1.48, "O7": -1.48, "O8": -1.49, "O9": -1.5, "O10": -1.49, "O11": -1.47, "O12": -1.49}, "mean_basin_volumes_Å3": {"Ni": 9.8, "Fe": 7.7, "P": 2.7, "O": 13.5}}, "ground_state": {"method": "r²SCAN+U", "program": "our DFT code", "energy_above_hull_meV_per_atom": 0, "magnetic_order": "antiferromagnetic"}, "run_times": {"this_property": ["Our DFT code, r²SCAN+U single point with Bader charges (74 atoms, 48 k-points, spin-polarised): 14 min on 16 vCPUs (AMD EPYC)."]}}